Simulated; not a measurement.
{"formula": "AlF3", "space_group": "Cmcm", "property": "large polarons", "method": {"name": "r²SCAN, by Fröhlich's model and Feynman's solution of it, from the band masses, the Born charges and the vibrations at Γ", "program": "dft", "known_error": "In our tests on six simple semiconductors and halides, the electrons' coupling lay within 20% of the value that follows from measurements in five (listed by Devreese, arXiv:cond-mat/0004497) and was half of it in CuCl (whose measured phonon we took from memory), and holes, edges of d or f bands and compounds of Pb, Bi or Po weren't tested."}, "notes": ["Masses are in electron masses, at the polar phonons' energy from each band edge, and α is the Fröhlich coupling. The model leaves out short-range forces, which can trap a carrier whatever its α.", "Here k is in the reciprocal vectors of the cell that is given.", "The remaining notes are on the crystal's structure and ground state.", "A real form can lie above another if it is made at high pressure or temperature. DFT can also misrank two forms, as r²SCAN puts rutile above anatase, and hcp Co above bcc.", "The gap of a halide in r²SCAN is typically 25 to 35% too narrow, by our tests."], "structure": {"cell": {"a": 6.927, "b": 11.936, "c": 7.083}, "sites": [["Al", "4a", 0, 0, 0], ["Al", "8d", 0.25, 0.25, 0], ["F", "4c", 0, 0.0274, 0.25], ["F", "8f", 0, 0.2861, 0.0355], ["F", "8g", 0.2223, 0.7269, 0.25], ["F", "16h", 0.1841, 0.1051, 0.5313]], "relaxed_in": "r²SCAN", "starting_structure": "a measured one from the Crystallography Open Database"}, "values": {"electron_frohlich_coupling": 3.19, "electron_polaron_binding_meV": 266, "electron_polaron_mass_m_e": 1.2, "hole_frohlich_coupling": 9.45, "hole_polaron_binding_meV": null, "hole_polaron_mass_m_e": null, "mean_longitudinal_polar_phonon_meV": 80}, "ground_state": {"method": "r²SCAN", "program": "dft", "energy_above_hull_meV_per_atom": 8, "magnetic_order": "none"}, "notes_on_the_results": {"notes": ["ε∞ is 1.80 and ε₀ is 4.18, and 1/ε∞ − 1/ε₀, as a mean over directions, is 0.316. The longitudinal polar modes that screen most lie between 50 and 98 meV.", "Electrons, at Γ: the conductivity mass is 0.59, and α uses ⟨√m⟩² = 0.59. Summed over the polar modes, α is 3.19, and with a mean phonon of 80 meV the length √(ħ/2mω) is 9.0 Å. The polaron is bound by 266 meV, and its mass is 1.2.", "Holes, at Γ: the conductivity mass is 5.5, and α uses ⟨√m⟩² = 5.1. Summed over the polar modes, α is 9.45, and with a mean phonon of 80 meV the length √(ħ/2mω) is 3.1 Å. The polaron is bound by 984 meV, and its mass is 590. With the band's anisotropy, the coupling adds to the polaron's mass, to first order, as α = 11.38 would in a round band. By direction and band, the masses run from about 2.4 to 13 or more, so one mass stands for them only roughly. The polaron's binding and mass count as no value, since so strongly coupled a carrier may well trap itself and hop, which a large polaron's model doesn't describe. Many carriers would lie further from the edge than the band was followed, so the conductivity mass and the polaron's mass are rough. Another valley at the zone-boundary point k = (0, 1, 0), 0.06 eV further from the gap, is left out.", "Each band within 0.12 eV of an edge is calculated out to 0.4 Å⁻¹ from it, and interpolated smoothly between the calculated directions. The conductivity mass is from the carriers' mean squared speed in those bands, by Boltzmann's weights. Their kT is set to two fifths of the phonons' energy, so that a parabolic band's current would be carried at that energy.", "For the coupling and the range of masses, a band is taken as a parabola in each direction, which understates α and the polaron's mass where it flattens further out. Where it doesn't reach the phonons' energy, the parabola is fitted where it comes nearest to that, and is rough. In the coupling, a split-off band counts by its Boltzmann factor at 300 K, or is left out if it's over 0.04 eV away and flat in some direction. A polaron's mass is the conductivity mass times the factor that Feynman's whole solution gives for the ellipsoid that best fits its band.", "The remaining notes are on the crystal's structure and ground state.", "The crystal lies 8 meV per atom above another structure of this formula, a measured one (COD 1000467) in space group R-3c."]}, "run_times": {"this_property": ["r²SCAN DFPT Γ-point phonons, permittivity and Born charges with their ground state (24 atoms, 36 k-points, 36-point k-mesh for the density and further k-points of its own for the field's response): 34 s on 16 vCPUs (AMD EPYC).", "r²SCAN single point with band energies (24 atoms, 36 k-points, bands at 56 k-points): 8 s on 16 vCPUs (AMD EPYC).", "r²SCAN single point with band energies, 3 runs (24 atoms, 36 k-points, bands at 4 k-points): 7 to 8 s each on 4 vCPUs (AMD EPYC), summing to 23 s.", "Together these used 13 vCPU-minutes."]}}